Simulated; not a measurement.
{"formula": "MgAl2O4", "space_group": "Fd-3m", "property": "a dopant's or impurity's charge states, levels and formation energy", "of": {"defect": "Ag on Al's site"}, "series": ["Guests on Al's site in MgAl2O4 (Fd-3m)", "Ag on Al's site in different crystals"], "results": {"r²SCAN": {"method": {"name": "r²SCAN supercell at one k-point, searched from several starting structures in PBEsol, corrected for its size, and set against HSE06's band edges", "program": "VASP 6.6.1 for the supercells and the alignment of the band edges, and our DFT code for the host's permittivities, gap in HSE06 and competing phases, with our own scripts for the search, the relaxations and the size correction", "known_error": "As it's run here, against 33 measured levels of 4d and 5d metals on a site (21 in Si or Ge), this method was 0.18 eV off on average, or 14% of the gap (35% at worst), and mostly too high, where guessing mid-gap is 26% off. Any that it didn't find in the gap (5) count as at its edge. That passed our mark. The tests of the method as it's run here weren't blind: the calculation, and our rules for which values count, were refined after results on those cases had been seen, though nothing was fitted to them. Formation energies were checked only for 8 interstitial 3d metals in Si, and were 0.43 eV (16%) from measured ones on average, and mostly too low.", "formation_energies": "They are VASP's, and aren't shifted to our DFT code's, since no repeat in that code gave one. Only one of the host's elements is set by our DFT code's formation energy of the host. VASP's PAW files here are lighter, and on 247 binary compounds such files' formation energies differed from our DFT code's by 2% on average, but by up to 0.6 eV an ion in oxides."}, "values": {"stable_charges": null, "transition_levels": null, "formation_energy_with_fermi_level_at_valence_band_top_eV": null, "formation_energy_with_fermi_level_in_mid_gap_eV": null}}, "HSE06": {"method": {"name": "HSE06 supercell at one k-point, with the atoms relaxed from where r²SCAN left them after a search in PBEsol, and corrected for its size", "program": "Our DFT code, after the semilocal runs in VASP 6.6.1, with our own scripts for the search, the relaxations and the size correction", "known_error": "As it's run here, against 33 measured levels of 4d and 5d metals on a site (21 in Si or Ge), this method was 0.12 eV off on average, or 10% of the gap (32% at worst), and mostly too high, where guessing mid-gap is 26% off. Any that it didn't find in the gap (6) count as at its edge. That passed our mark. The tests of the method as it's run here weren't blind: the calculation, and our rules for which values count, were refined after results on those cases had been seen, though nothing was fitted to them."}, "values": {"stable_charges": null, "transition_levels": null}}, "DD-RSH-CAM": {"method": {"name": "DD-RSH-CAM supercell at one k-point, with the atoms relaxed from where r²SCAN left them after a search in PBEsol, and corrected for its size", "program": "Our DFT code, after the semilocal runs in VASP 6.6.1, with our own scripts for the search, the relaxations and the size correction", "known_error": "As it's run here, against 31 measured levels of 4d and 5d metals on a site (21 in Si or Ge), this method was 0.17 eV off on average, or 13% of the gap (32% at worst), and mostly too high, where guessing mid-gap is 25% off. Any that it didn't find in the gap (6) count as at its edge. That passed our mark. It gave no value for 2 more. The tests of the method as it's run here weren't blind: the calculation, and our rules for which values count, were refined after results on those cases had been seen, though nothing was fitted to them."}, "values": {"stable_charges": null, "transition_levels": null}}}, "agreement": "No functional gave this defect settled charges or levels, so there are none to compare.", "explaining_quantities": {"about": "These are for the first supercell, and the charges that came out stable, except those whose energy is only an estimate. Each functional relaxes from the last one's structure, and stops once it's predicted to gain under 8 meV more (16 in r²SCAN, after its first step), so distances may be a few hundredths of an Å off its own minimum, or still the last one's. One k-point can split bonds that should be equal, by as much as 6% for a soft centre in a narrow gap, and so a splitting of that size doesn't show a real distortion. A guest's move off its site may be false too. Orbitals are Kohn–Sham ones at the supercell's one k-point, which misses the band edges, and count from that functional's own valence-band top with no correction for the cell's charge, so they aren't transition levels. The nearest atoms needn't all be bonded.", "host_band_edges_on_r²SCAN's_structure_with_the_mean_potentials_aligned": {"r²SCAN": {"valence_band_top_eV": 0.0, "conduction_band_bottom_eV": 6.2}, "HSE06": {"valence_band_top_eV": -0.86, "conduction_band_bottom_eV": 6.32}}, "r²SCAN": {"moments_and_shares": "within VASP's atomic spheres", "nearest_atoms_of_the_replaced_atom_Å": {"O": [1.92, 1.92, 1.92, 1.92, 1.92, 1.92]}, "by_charge": {"+2": {"is_settled": false, "no_atom_moved_in_this_functional": true, "nearest_atoms_Å": {"O": [1.99, 1.99, 1.99, 1.99, 1.99, 2.0]}, "guest_off_its_site_Å": 0.0, "largest_move_of_a_host_atom_Å": 0.09, "the_cell's_moment_μB": 0, "highest_filled_orbital": {"eV": -0.13, "percent_on_the_guest": 0}, "lowest_empty_orbital": {"eV": 0.78, "percent_on_the_guest": 36}}, "+1": {"is_settled": false, "nearest_atoms_Å": {"O": [2.0, 2.01, 2.03, 2.03, 2.14, 2.16]}, "guest_off_its_site_Å": 0.01, "largest_move_of_a_host_atom_Å": 0.24, "the_cell's_moment_μB": 1, "moment_on_the_guest_μB": 0.31, "highest_filled_orbital": {"eV": 0.64, "percent_on_the_guest": 35}, "lowest_empty_orbital": {"eV": 1.26, "percent_on_the_guest": 40}}, "0": {"is_settled": false, "no_atom_moved_in_this_functional": true, "nearest_atoms_Å": {"O": [2.12, 2.12, 2.12, 2.13, 2.13, 2.13]}, "guest_off_its_site_Å": 0.0, "largest_move_of_a_host_atom_Å": 0.22, "the_cell's_moment_μB": 2, "moment_on_the_guest_μB": 0.75, "highest_filled_orbital": {"eV": 1.13, "percent_on_the_guest": 38}, "lowest_empty_orbital": {"eV": 2.36, "percent_on_the_guest": 45}}, "-1": {"is_settled": false, "no_atom_moved_in_this_functional": true, "nearest_atoms_Å": {"O": [2.14, 2.14, 2.15, 2.15, 2.34, 2.34]}, "guest_off_its_site_Å": 0.0, "largest_move_of_a_host_atom_Å": 0.44, "the_cell's_moment_μB": 1, "moment_on_the_guest_μB": 0.46, "highest_filled_orbital": {"eV": 2.14, "percent_on_the_guest": 47}, "lowest_empty_orbital": {"eV": 2.92, "percent_on_the_guest": 54}}, "-2": {"is_settled": false, "no_atom_moved_in_this_functional": true, "nearest_atoms_Å": {"O": [2.28, 2.29, 2.3, 2.31, 2.32, 2.36]}, "guest_off_its_site_Å": 0.06, "largest_move_of_a_host_atom_Å": 0.47, "the_cell's_moment_μB": 0, "highest_filled_orbital": {"eV": 3.02, "percent_on_the_guest": 62}, "lowest_empty_orbital": {"eV": 6.89, "percent_on_the_guest": 12}}}}, "HSE06": {"moments_and_shares": "Hirshfeld's and Voronoi's, in our DFT code", "nearest_atoms_of_the_replaced_atom_Å": {"O": [1.92, 1.92, 1.92, 1.92, 1.92, 1.92]}, "by_charge": {"+2": {"is_settled": false, "nearest_atoms_Å": {"O": [1.96, 1.96, 1.97, 1.97, 1.97, 1.97]}, "guest_off_its_site_Å": 0.01, "largest_move_of_a_host_atom_Å": 0.09, "the_cell's_moment_μB": 0, "highest_filled_orbital": {"eV": -0.14, "percent_on_the_guest": 0}, "lowest_empty_orbital": {"eV": 2.08, "percent_on_the_guest": 33}}, "+1": {"is_settled": false, "nearest_atoms_Å": {"O": [1.98, 1.98, 1.99, 2.0, 2.13, 2.14]}, "guest_off_its_site_Å": 0.01, "largest_move_of_a_host_atom_Å": 0.23, "the_cell's_moment_μB": 1, "moment_on_the_guest_μB": 0.32, "highest_filled_orbital": {"eV": 0.61, "percent_on_the_guest": 26}, "lowest_empty_orbital": {"eV": 2.61, "percent_on_the_guest": 37}}, "0": {"is_settled": false, "nearest_atoms_Å": {"O": [2.1, 2.11, 2.11, 2.11, 2.11, 2.11]}, "guest_off_its_site_Å": 0.0, "largest_move_of_a_host_atom_Å": 0.21, "the_cell's_moment_μB": 2, "moment_on_the_guest_μB": 0.81, "highest_filled_orbital": {"eV": 1.08, "percent_on_the_guest": 29}, "lowest_empty_orbital": {"eV": 3.64, "percent_on_the_guest": 41}}, "-1": {"is_settled": false, "nearest_atoms_Å": {"O": [2.13, 2.12, 2.13, 2.13, 2.34, 2.34]}, "guest_off_its_site_Å": 0.0, "largest_move_of_a_host_atom_Å": 0.44, "the_cell's_moment_μB": 1, "moment_on_the_guest_μB": 0.5, "highest_filled_orbital": {"eV": 2.07, "percent_on_the_guest": 34}, "lowest_empty_orbital": {"eV": 4.32, "percent_on_the_guest": 51}}, "-2": {"is_settled": false, "nearest_atoms_Å": {"O": [2.29, 2.29, 2.3, 2.3, 2.32, 2.36]}, "guest_off_its_site_Å": 0.05, "largest_move_of_a_host_atom_Å": 0.46, "the_cell's_moment_μB": 0, "highest_filled_orbital": {"eV": 2.84, "percent_on_the_guest": 50}, "lowest_empty_orbital": {"eV": 7.92, "percent_on_the_guest": 6}}}}, "DD-RSH-CAM": {"moments_and_shares": "Hirshfeld's and Voronoi's, in our DFT code", "nearest_atoms_of_the_replaced_atom_Å": {"O": [1.91, 1.91, 1.91, 1.91, 1.91, 1.91]}, "by_charge": {"+2": {"is_settled": false, "nearest_atoms_Å": {"O": [1.95, 1.95, 1.95, 1.95, 1.95, 1.95]}, "guest_off_its_site_Å": 0.0, "largest_move_of_a_host_atom_Å": 0.1, "the_cell's_moment_μB": 0, "highest_filled_orbital": {"eV": -0.15, "percent_on_the_guest": 0}, "lowest_empty_orbital": {"eV": 4.36, "percent_on_the_guest": 34}}, "+1": {"is_settled": false, "nearest_atoms_Å": {"O": [1.97, 1.97, 1.97, 1.97, 2.14, 2.14]}, "guest_off_its_site_Å": 0.0, "largest_move_of_a_host_atom_Å": 0.23, "the_cell's_moment_μB": 1, "moment_on_the_guest_μB": 0.31, "highest_filled_orbital": {"eV": 0.38, "percent_on_the_guest": 22}, "lowest_empty_orbital": {"eV": 4.81, "percent_on_the_guest": 39}}, "0": {"is_settled": false, "nearest_atoms_Å": {"O": [2.1, 2.1, 2.1, 2.1, 2.1, 2.1]}, "guest_off_its_site_Å": 0.0, "largest_move_of_a_host_atom_Å": 0.2, "the_cell's_moment_μB": 2, "moment_on_the_guest_μB": 0.86, "highest_filled_orbital": {"eV": 0.7, "percent_on_the_guest": 22}, "lowest_empty_orbital": {"eV": 6.05, "percent_on_the_guest": 44}}, "-1": {"is_settled": false, "nearest_atoms_Å": {"O": [2.12, 2.12, 2.13, 2.13, 2.33, 2.33]}, "guest_off_its_site_Å": 0.0, "largest_move_of_a_host_atom_Å": 0.44, "the_cell's_moment_μB": 1, "moment_on_the_guest_μB": 0.57, "highest_filled_orbital": {"eV": 1.96, "percent_on_the_guest": 29}, "lowest_empty_orbital": {"eV": 6.98, "percent_on_the_guest": 57}}, "-2": {"is_settled": false, "nearest_atoms_Å": {"O": [2.29, 2.29, 2.3, 2.3, 2.32, 2.35]}, "guest_off_its_site_Å": 0.03, "largest_move_of_a_host_atom_Å": 0.46, "the_cell's_moment_μB": 0, "highest_filled_orbital": {"eV": 2.67, "percent_on_the_guest": 45}, "lowest_empty_orbital": {"eV": 10.04, "percent_on_the_guest": 6}}}}}, "structure": {"host": {"relaxed_in": "r²SCAN", "relaxed_by": "our DFT code", "origin_choice": 2, "cell": {"a": 8.085}, "sites": [["Mg", "8a", 0.125, 0.125, 0.125], ["Al", "16d", 0.5, 0.5, 0.5], ["O", "32e", 0.2636, 0.2636, 0.2636]], "starting_structure": "a measured one from the Crystallography Open Database"}, "defect_in_r²SCAN": {"supercell_vectors_Å": [[-8.085, -4.042, 4.042], [-4.042, 4.042, 8.085], [-4.042, 8.085, -4.042]], "the_16_nearest_atoms_from_the_guest_by_charge_Å": {"+2, not settled": [["O", -1.98, -0.14, -0.13], ["O", 0.13, 0.13, 1.98], ["O", 1.98, 0.13, 0.13], ["O", -0.13, -0.13, -1.98], ["O", 0.14, 1.98, 0.14], ["O", -0.13, -1.99, -0.15], ["Al", -2.08, -0.02, -2.08], ["Al", 2.09, 0.02, 2.08], ["Al", 0.02, 2.08, 2.09], ["Al", -2.08, -2.09, -0.02], ["Al", 2.09, 2.08, 0.02], ["Al", -0.02, -2.08, -2.09], ["O", 1.92, 1.91, 1.91], ["O", -1.91, -1.91, -1.92], ["Mg", -1.05, 3.06, -1.05], ["Mg", 1.05, -3.06, 1.05]], "+1, not settled": [["O", 0.17, 1.99, 0.15], ["O", -0.15, -2.0, -0.14], ["O", -0.15, -0.14, -2.02], ["O", 0.17, 0.14, 2.02], ["O", -2.13, -0.17, -0.17], ["O", 2.15, 0.17, 0.18], ["Al", -2.09, -0.03, -2.06], ["Al", -0.02, -2.07, -2.08], ["Al", 0.04, 2.07, 2.09], ["Al", -2.1, -2.06, -0.03], ["Al", 2.12, 2.06, 0.03], ["Al", 2.11, 0.02, 2.07], ["O", -1.92, -1.94, -1.93], ["O", 1.93, 1.93, 1.94], ["Mg", -1.03, 3.04, -1.03], ["Mg", 1.05, -3.05, 1.04]], "0, not settled": [["O", 2.1, 0.18, 0.18], ["O", -2.1, -0.18, -0.18], ["O", 0.18, 0.18, 2.11], ["O", -0.18, -0.18, -2.11], ["O", 0.18, 2.11, 0.18], ["O", -0.18, -2.11, -0.18], ["Al", 2.07, 0.04, 2.06], ["Al", -2.07, -0.04, -2.07], ["Al", 0.04, 2.07, 2.07], ["Al", 2.07, 2.07, 0.03], ["Al", -0.04, -2.07, -2.07], ["Al", -2.07, -2.07, -0.04], ["Mg", -1.02, -1.03, 3.04], ["Mg", -3.04, 1.03, 1.02], ["Mg", 1.02, 1.03, -3.04], ["Mg", 3.04, -1.03, -1.02]], "-1, not settled": [["O", 2.12, 0.22, 0.19], ["O", -2.12, -0.22, -0.19], ["O", -0.19, -0.22, -2.13], ["O", 0.19, 0.22, 2.13], ["O", 0.23, 2.32, 0.23], ["O", -0.23, -2.32, -0.23], ["Al", -2.06, -0.07, -2.06], ["Al", 2.06, 0.07, 2.06], ["Al", -0.05, -2.1, -2.06], ["Al", -2.05, -2.1, -0.05], ["Al", 2.05, 2.1, 0.05], ["Al", 0.05, 2.1, 2.06], ["Mg", 1.0, 1.02, -3.01], ["Mg", -3.01, 1.02, 1.0], ["Mg", 3.01, -1.02, -1.0], ["Mg", -1.0, -1.02, 3.01]], "-2, not settled": [["O", 2.26, 0.29, 0.21], ["O", 0.22, 0.3, 2.26], ["O", -2.28, -0.19, -0.26], ["O", -0.25, -0.19, -2.29], ["O", -0.27, -2.28, -0.28], ["O", 0.22, 2.34, 0.21], ["Al", 2.04, 0.12, 2.03], ["Al", -2.1, -2.03, -0.09], ["Al", -0.08, -2.02, -2.1], ["Al", -2.07, -0.02, -2.08], ["Al", 0.04, 2.12, 2.04], ["Al", 2.05, 2.12, 0.03], ["Mg", 0.98, -2.98, 0.97], ["Mg", -1.01, -0.96, 2.97], ["Mg", 2.98, -0.96, -1.01], ["Mg", -3.02, 1.06, 0.96]]}}}, "notes": {"on all the methods": ["Charges from +2 to −4 were calculated, in a supercell of 84 atoms whose images lie 9.9 Å apart. There, at one mean-value k-point, away from Γ, VASP relaxed 31 defect structures with PBEsol, and then, with r²SCAN, the best at each charge that the defect held. A relaxation stops, often at its first step in the second functional, once it is predicted to gain under 4 meV more in the first or 8 meV in the second (16 after its first step), and that gain is counted. One that runs out of steps may have up to 50 meV left. The size correction (after Kumagai and Oba) uses a static permittivity of 8.0.", "Only the nearest neighbours are listed, so longer bonds may be left out.", "Every value leaves out spin–orbit coupling, which in r²SCAN hardly changes the host's gap.", "The host was relaxed with its symmetry kept. On a coarser k-mesh that both codes took, VASP's gap with the supercell's PAW files differs from our DFT code's in HSE06 by −0.018 eV (−0.3%), and in DD-RSH-CAM by −0.079 eV (−0.9%). The conduction-band bottom is set by our DFT code's gap, so depths below it from VASP's cells would change by as much against VASP's own.", "DD-RSH-CAM's share of exact exchange comes from the electronic permittivity in r²SCAN, and wasn't made self-consistent. Fitted to the screening in the random-phase approximation on r²SCAN's bands, its inverse range is 1.50 Å⁻¹.", "The search can miss a lower structure. In the quickest 59 settled defects of a random sample, twelve further random starting structures at each charge that they held lowered the least energy at some Fermi level by over 0.1 eV in 8, in r²SCAN's first supercell, and by up to 1.3 eV (26% of that gap). This record's search had no such random structures.", "To scale any error here, 0.1 eV is 1.4% of this crystal's gap in HSE06. The tests and other runs of ours that the methods' notes cite mostly used earlier builds of the programs."], "on r²SCAN": ["The band edges are HSE06's, by our DFT code, 7.2 eV apart, with the top placed by VASP. Aligned by the mean electrostatic potential, HSE06's valence-band top lies 0.86 eV below r²SCAN's, and its conduction-band bottom 0.11 eV above r²SCAN's, whose gap is 6.20 eV with the supercell's settings. Unless it is said below, a deep level stays put while those edges move, so its depth changes by that edge's shift.", "The defect's levels aren't settled, since at a charge of 0 a run didn't finish or didn't settle.", "The study goes on without counting those runs of the defect, so none of the numbers below is settled. As the Fermi level rises through the gap, the defect's charge goes from +2 to +1, then 0, then −1, then −2. (+2/+1) lies 0.87 eV above the valence-band top and 6.31 eV below the conduction-band bottom. (+1/0) lies 1.80 eV above the valence-band top and 5.38 eV below the conduction-band bottom. (0/−1) lies 3.32 eV above the valence-band top and 3.86 eV below the conduction-band bottom. (−1/−2) lies 4.46 eV above the valence-band top and 2.72 eV below the conduction-band bottom.", "At a charge of −2, it has 6 O at 2.28 to 2.36 Å, where Al had 6 O at 1.92 Å. At a charge of −1, with one unpaired electron and 47% of the atoms' spin on one Ag, it has 6 O at 2.14 to 2.34 Å, where Al had 6 O at 1.92 Å. At a charge of 0, with two unpaired electrons and 39% of the atoms' spin on one Ag, it has 6 O at 2.12 Å, where Al had 6 O at 1.92 Å. At a charge of +1, with one unpaired electron and 79% of the atoms' spin on one Ag and two O, it has 6 O at 2.00 to 2.16 Å, where Al had 6 O at 1.92 Å. At a charge of +2, it has 6 O at 1.99 Å, where Al had 6 O at 1.92 Å.", "Formation energy, not settled: 2.43 eV with the Fermi level in mid-gap (0.04 eV at the valence-band top and −3.88 eV at the conduction-band bottom), under the conditions of growth that favour the defect most, with chemical potentials, counted from the elements at 0 K, of 0.00 eV for Ag and −6.77 eV for Al, in equilibrium with elemental Ag, O₂ gas at 1000 K and 1 bar and solid MgO from the Materials Project. Where the energy is below zero, the defect would form until it had moved the Fermi level.", "At a charge of 0 the defect can capture an electron from the conduction-band bottom, which frees 3.86 eV. Its luminescence isn't settled, since its levels aren't, so these numbers are only for information. The atoms then move, by 1.7 amu^½ Å in mass-weighted distance, and give 1.22 eV to phonons, so the emission peaks at 2.64 eV. Of that relaxation, 0.45 eV is the correction for the cell's size, mostly for the ions' polarisation beyond it. The motion and its forces are only those within the cell. By the forces that set off that motion, the phonons' mean energy is 69 meV, and so the Huang–Rhys factor is 18. That makes the band 0.69 eV wide at half its height in the cold, and 0.73 eV at 300 K. The two states' parabolas cross 1.4 eV up, which is the classical barrier to capture without light. Any error in HSE06's gap passes into these energies.", "At a charge of 0 at least one starting structure didn't settle, or moved atoms too far out for this cell, and is left out. Where Ag has a partly filled d or f shell, its levels are less sure, since r²SCAN misplaces such a shell.", "The chemical potentials rest on energies at 0 K in r²SCAN, by our DFT code, of the elements, the host and any competing phases, each relaxed within its symmetry and searched for lower magnetic states in small cells. Those phases were picked from lists of known and predicted crystals by earlier calculations and learned potentials' estimates, so one may have been missed. Unmeasured cells that seem to be only the host with a little of the guest weren't counted."], "on HSE06": ["The defect's levels aren't settled, since at a charge of 0 a run didn't finish or didn't settle. The study goes on without counting those runs of the defect, so none of the numbers below is settled.", "Our DFT code then relaxed the perfect cell and seven of the defect's structures in HSE06, on the same lattice. The perfect cell's atoms hardly moved. The valence-band top and the gap of 7.18 eV are HSE06's by our DFT code for the crystal's own cell, whose atoms were relaxed likewise, but on a k-mesh and with its symmetry kept. That hardly changed the gap.", "At each structure's end our DFT code searched for a lower electronic state, with the net spin free. The atoms were held in that search, so it can miss a state that is lower only once they have moved. For the states that count it found none more than 0.03 eV lower.", "As the Fermi level rises through the gap, the defect's charge goes from +2 to +1, then 0, then −1, then −2. (+2/+1) lies 0.60 eV above the valence-band top and 6.58 eV below the conduction-band bottom. (+1/0) lies 1.50 eV above the valence-band top and 5.68 eV below the conduction-band bottom. (0/−1) lies 3.00 eV above the valence-band top and 4.18 eV below the conduction-band bottom. (−1/−2) lies 4.17 eV above the valence-band top and 3.01 eV below the conduction-band bottom.", "Counting from the valence-band top, the study from r²SCAN's energies, in the same gap, has (+2/+1) at 0.87 eV; (+1/0) at 1.80 eV; (0/−1) at 3.32 eV; (−1/−2) at 4.46 eV.", "At a charge of −2, it has 6 O at 2.29 to 2.36 Å, where Al had 6 O at 1.92 Å. At a charge of −1, with one unpaired electron and 49% of the atoms' spin on one Ag, it has 6 O at 2.12 to 2.34 Å, where Al had 6 O at 1.92 Å. At a charge of 0, with two unpaired electrons and 40% of the atoms' spin on one Ag, it has 6 O at 2.11 Å, where Al had 6 O at 1.92 Å. At a charge of +1, with one unpaired electron and 79% of the atoms' spin on one Ag and two O, it has 6 O at 1.98 to 2.14 Å, where Al had 6 O at 1.92 Å. At a charge of +2, it has 6 O at 1.97 Å, where Al had 6 O at 1.92 Å.", "The defect's own relaxation in HSE06 gained 0.04 eV at +2, 0.04 eV at +1, 0.01 eV at 0, 0.01 eV at −1, 0.01 eV at −2, 0.01 eV at −3 and 0.01 eV at −4.", "At a charge of −2 the defect can capture a hole from the valence-band top, which frees 4.17 eV. Its luminescence isn't settled, since its levels aren't, so these numbers are only for information. The atoms then move, by 1.7 amu^½ Å in mass-weighted distance, and give 1.30 eV to phonons, so the emission peaks at 2.87 eV. Of that relaxation, 0.46 eV is the correction for the cell's size, mostly for the ions' polarisation beyond it. The motion and its forces are only those within the cell. By the forces that set off that motion, the phonons' mean energy is 64 meV, and so the Huang–Rhys factor is 20. That makes the band 0.68 eV wide at half its height in the cold, and 0.74 eV at 300 K. The two states' parabolas cross 1.6 eV up, which is the classical barrier to capture without light. Any error in HSE06's gap passes into these energies.", "At a charge of 0 at least one starting structure didn't settle, or moved atoms too far out for this cell, and is left out. Where Ag has a partly filled d or f shell, its levels are less sure, since its starting structures and spins come from semilocal functionals, and a hybrid too can misplace such a shell."], "on DD-RSH-CAM": ["The defect's levels aren't settled, since at a charge of 0 a run didn't finish or didn't settle. The study goes on without counting those runs of the defect, so none of the numbers below is settled.", "Our DFT code then relaxed the perfect cell and seven of the defect's structures in DD-RSH-CAM, on the same lattice. The perfect cell's atoms moved by up to 0.01 Å, which gained 0.05 eV, and the defect's structures were given the same moves beforehand. The valence-band top and the gap of 9.24 eV are DD-RSH-CAM's by our DFT code for the crystal's own cell, whose atoms were relaxed likewise, but on a k-mesh and with its symmetry kept. That narrowed the gap by 0.02 eV. DD-RSH-CAM's share of exact exchange falls from 100% at short range to 34% at long range, which is the inverse of the crystal's electronic permittivity, and is half way between at 0.3 Å.", "At each structure's end our DFT code searched for a lower electronic state, with the net spin free. The atoms were held in that search, so it can miss a state that is lower only once they have moved. For the states that count it found none more than 0.03 eV lower.", "As the Fermi level rises through the gap, the defect's charge goes from +2 to +1, then 0, then −1, then −2. (+2/+1) lies 1.57 eV above the valence-band top and 7.66 eV below the conduction-band bottom. (+1/0) lies 2.33 eV above the valence-band top and 6.90 eV below the conduction-band bottom. (0/−1) lies 4.11 eV above the valence-band top and 5.12 eV below the conduction-band bottom. (−1/−2) lies 5.42 eV above the valence-band top and 3.81 eV below the conduction-band bottom.", "Counting from the valence-band top, the study from r²SCAN's energies, in HSE06's gap of 7.2 eV, has (+2/+1) at 0.87 eV; (+1/0) at 1.80 eV; (0/−1) at 3.32 eV; (−1/−2) at 4.46 eV. That puts (+2/+1) 6.31 eV, (+1/0) 5.38 eV, (0/−1) 3.86 eV and (−1/−2) 2.72 eV below HSE06's conduction-band bottom.", "At a charge of −2, it has 6 O at 2.29 to 2.35 Å, where Al had 6 O at 1.91 Å. At a charge of −1, with one unpaired electron and 54% of the atoms' spin on one Ag, it has 6 O at 2.12 to 2.33 Å, where Al had 6 O at 1.91 Å. At a charge of 0, with two unpaired electrons and 43% of the atoms' spin on one Ag, it has 6 O at 2.10 Å, where Al had 6 O at 1.91 Å. At a charge of +1, with one unpaired electron and 82% of the atoms' spin on one Ag and two O, it has 6 O at 1.97 to 2.14 Å, where Al had 6 O at 1.91 Å. At a charge of +2, it has 6 O at 1.95 Å, where Al had 6 O at 1.91 Å.", "The defect's own relaxation in DD-RSH-CAM gained 0.12 eV at +2, 0.09 eV at +1, 0.03 eV at 0, 0.02 eV at −1, 0.02 eV at −2, 0.03 eV at −3 and 0.05 eV at −4.", "At a charge of 0 the defect can capture an electron from the conduction-band bottom, which frees 5.12 eV. Its luminescence isn't settled, since its levels aren't, so these numbers are only for information. The atoms then move, by 1.8 amu^½ Å in mass-weighted distance, and give 1.39 eV to phonons, so the emission peaks at 3.73 eV. Of that relaxation, 0.46 eV is the correction for the cell's size, mostly for the ions' polarisation beyond it. The motion and its forces are only those within the cell. By the forces that set off that motion, the phonons' mean energy is 75 meV, and so the Huang–Rhys factor is 18. That makes the band 0.76 eV wide at half its height in the cold, and 0.80 eV at 300 K. The two states' parabolas cross 2.5 eV up, which is the classical barrier to capture without light. Any error in DD-RSH-CAM's gap passes into these energies.", "At a charge of 0 at least one starting structure didn't settle, or moved atoms too far out for this cell, and is left out. Where Ag has a partly filled d or f shell, its levels are less sure, since its starting structures and spins come from semilocal functionals, and a hybrid too can misplace such a shell."]}, "run_times": ["HSE06 single point, with a search for lower states, in our DFT code, 2 runs (84 atoms): 163 to 793 s each on 8 vCPUs (AMD EPYC, Intel Xeon).", "HSE06 relaxation, with a search for lower states, in our DFT code, 8 runs (84 atoms): 75 to 1,471 s each on 8 vCPUs (AMD EPYC, Intel Xeon).", "HSE06 band edges of the host in our DFT code (14 atoms): 12 s on 16 vCPUs (AMD EPYC).", "HSE06 relaxation of the host's own cell in our DFT code (14 atoms): 20 s on 8 vCPUs (AMD EPYC).", "HSE06 band edges of the host in our DFT code (14 atoms): 80 s on 8 vCPUs (Intel Xeon).", "DD-RSH-CAM single point, with a search for lower states, in our DFT code, 2 runs (84 atoms): 335 to 1,290 s each on 8 vCPUs (AMD EPYC).", "DD-RSH-CAM relaxation, with a search for lower states, in our DFT code, 8 runs (84 atoms): 305 to 3,002 s each on 8 vCPUs (AMD EPYC, Intel Xeon).", "DD-RSH-CAM band edges of the host in our DFT code (14 atoms): 18 s on 16 vCPUs (AMD EPYC).", "DD-RSH-CAM relaxation of the host's own cell in our DFT code (14 atoms): 108 s on 8 vCPUs (Intel Xeon).", "DD-RSH-CAM band edges of the host in our DFT code (14 atoms): 52 s on 8 vCPUs (AMD EPYC)."]}